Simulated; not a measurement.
{"formula": "Cr4O2SeS", "space_group": "Pm", "property": "lattice thermal conductivity", "of": {"temperature_K": 300}, "method": {"name": "the phonons' Boltzmann equation by relaxation times, with three-phonon and isotope scattering but none by spins, and wave-like tunnelling between branches, on forces from r²SCAN", "program": "The DFT code and phono3py 4.13, with our own scripts for the force constants", "known_error": "In our tests near 300 K, some in PBEsol, crystals that were too anharmonic for this method or had imaginary modes came out at 0.3 to 4 times the measured value."}, "notes": ["Se and S are ordered here on sites with like surroundings, over which a real sample may mix them at random. The conductivity is the ordered model's. Scattering by disorder is left out, so the disordered alloy's may be several times lower, above all where it mixes unlike masses.", "The forces are those of the antiferromagnetic state that was calculated, at 0 K. Heat that the spins carry is left out, and so is their scattering of phonons. That scattering would lower the lattice's part, above all where the spins are disordered. In our test at 300 K, MnF₂, MnO and MnTe, and NiO and Fe₂O₃ with a U, came out at 0.7 to 1.4 times their measured conductivities, but Cr₂O₃ at 3.4 times.", "An element's sites are numbered in the order in which the structure lists them.", "Wavevectors q are in the reciprocal axes of the conventional cell.", "The remaining notes are on the crystal's structure and ground state.", "r²SCAN can choose the wrong magnetic order, or give one to a crystal that really has none.", "r²SCAN puts the magnetic metals Cr, Fe and Co too low in energy beside many of their compounds, so this crystal's energy above the hull may be too high."], "caution": "Some of these results are doubtful; see the notes after them.", "values": {"conductivity_W_per_m_K": null}, "structure": {"cell": {"a": 3.296, "b": 6.18, "c": 5.973, "beta": 104.03}, "sites": [["Cr", "1a", 0, 0, 0], ["Cr", "1b", 0.3632, 0.5, 0.8458], ["Cr", "2c", 0.6787, 0.2546, 0.4116], ["O", "1a", 0.5979, 0, 0.2042], ["O", "1b", 0.7625, 0.5, 0.6315], ["Se", "1a", 0.3524, 0, 0.6696], ["S", "1b", 0.9935, 0.5, 0.16]], "relaxed_in": "r²SCAN", "starting_structure": "a calculated one from the Open Quantum Materials Database"}, "ground_state": {"method": "r²SCAN", "program": "dft", "energy_above_hull_meV_per_atom": 161, "magnetic_order": "antiferromagnetic"}, "notes_on_the_results": {"notes": ["The conductivity isn't settled, since the fitted force constants give imaginary phonons, among them one of 10i cm⁻¹ at q = (0, 0, 1/2) (in the Brillouin zone of Pm), moving the atoms mostly along b, with 42% of its kinetic energy on Cr (41% on Cr3), 36% on Se and 14% on S, so the crystal may be unstable at 0 K in this method, though the error from the fit or the k-points can be as large in a soft mode.", "With the imaginary modes simply left out, phono3py gives 3.1 W/(m K) at 300 K, as a mean over directions, with principal values from 2.2 to 3.8. That is by relaxation times and tunnelling, and without four-phonon scattering. It may be far off, and counts as no value. In our test in DFT, five real crystals with modes of up to 110i cm⁻¹ came out at 0.3 to 1.9 times their measured conductivities.", "Its harmonic spectrum, by frozen waves, leaves it unsettled whether any mode is imaginary. The lowest came out at 9i cm⁻¹ at q = (0, 0, 1/2).", "The remaining notes are on the crystal's structure and ground state.", "The crystal's relaxation began in space group Amm2 with 8 atoms in the primitive cell, and didn't keep that symmetry.", "Without a U, the gap in r²SCAN of a compound with moments on an open d shell can be several times too narrow."]}, "run_times": {"this_property": ["Drawing of randomly displaced supercells: 2 s on 4 vCPUs (AMD EPYC).", "r²SCAN single point, 90 runs (spin-polarised): from 23 s (64 atoms, 2×2×2 k-mesh) to 2.9 min (80 atoms, 18 k-points) on 16 vCPUs, summing to 97 min.", "PBEsol+U single point, 4 runs (16 atoms, spin-polarised): from 12 s (3×3×3 k-mesh, light settings) to 23 s (36 k-points) on 4 vCPUs (Intel Xeon), summing to 68 s.", "PBEsol+U single point (16 atoms, 144 k-points, spin-polarised): 24 s on 16 vCPUs (Intel Xeon).", "PBEsol+U search for the lowest filling of the orbitals, 2 runs (16 atoms, 12 k-points, spin-polarised, light settings): 16 to 51 s each on 4 vCPUs (Intel Xeon).", "PBEsol+U relaxation (16 atoms, 36 k-points, spin-polarised, 6 steps): 9 s on 16 vCPUs (AMD EPYC).", "PBEsol+U single point with band energies, 4 runs (16 atoms, 144 k-points, spin-polarised): from 27 s (bands at 15 k-points) to 67 s (bands at 113 k-points) on 16 vCPUs (Intel Xeon), summing to 3.0 min.", "PBEsol+U DFPT permittivity and Born charges with their ground state (16 atoms, 96 k-points, further k-points of its own for the field's response, spin-polarised): 2.0 min on 16 vCPUs (Intel Xeon).", "phono3py, harmonic phonons, after a fit of force constants to given forces (8 atoms, 1,377 q-points): 82 s on 16 vCPUs (AMD EPYC).", "phono3py, phonon Boltzmann transport by relaxation times with three-phonon scattering, after a fit of force constants to given forces (8 atoms, 1,377 q-points): 4.2 min on 16 vCPUs (AMD EPYC).", "Together these used 29 vCPU-hours."]}}